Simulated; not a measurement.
{"formula": "NiNb2O6", "space_group": "P4_2/mnm", "property": "surface energy and band edges", "of": {"face": "(1 1 0)", "termination": "2 O, with O at 0.08 Å beneath it as cut"}, "method": {"name": "r²SCAN+U (U = 2.4 eV on Ni) on a slab, with HSE06 for the band edges that are marked so", "program": "dft", "known_error": "Magnets with a gap are untested, and on ten faces of other crystals ionisation energies were on average 0.8 eV too low in r²SCAN and 0.4 eV off in HSE06, and up to 1.7 and 1.1 too low. No slab in those tests had a U."}, "notes": ["The slab was started in the crystal's magnetic order, and no other was tried at the face.", "The band edges are the crystal's own, and leave out the face's states in the gap.", "The moments are sizes, for each element's outermost atoms, however deep those lie. Each is within a sphere whose radius is about 0.4 of its atom's shortest bond, so a change in that bond at the face changes the value by that alone.", "The cut breaks 6.6 Nb–O (1.99 Å) and 3.3 Ni–O (2.07 Å) bonds per nm², for the two new faces together.", "With a U, the d or f electrons at a face may have several states, and no other was sought.", "The slab is bare and stoichiometric. A learned potential (PET-OMat) chose its cut and starting positions, from which r²SCAN+U relaxed it, with its middle held. A reconstruction may have been missed.", "The remaining notes are on the crystal's structure and ground state.", "In our tests on oxides of divalent Mn or Ni, the gap in r²SCAN with a U was mostly too narrow, by up to 1.8 eV.", "r²SCAN+U can choose the wrong magnetic order, or give one to a crystal that really has none."], "caution": "Some of these results are doubtful; see the notes after them.", "values": {"surface_energy_J_per_m2": 0.93, "ionisation_energy_eV": 7.66, "electron_affinity_eV": 5.03, "ionisation_energy_hse06_eV": 8.43, "electron_affinity_hse06_eV": 4.84, "gap_at_face_eV": 2.18, "filled_surface_states_above_valence_top_eV": 0.45, "tensile_surface_stress_averaged_over_directions_N_per_m": 0.5, "outer_atoms_move_out_from_slab_middle_A": {"O": -0.07}, "moment_within_spheres_of_topmost_atoms_μB": {"Ni": 1.67}, "their_moment_within_spheres_in_the_crystal_μB": {"Ni": 1.7}}, "structure": {"cell": {"a": 4.733, "c": 9.098}, "sites": [["Ni", "2a", 0, 0, 0], ["Nb", "4e", 0, 0, 0.3315], ["O", "4f", 0.3097, 0.3097, 0], ["O", "8j", 0.2976, 0.2976, 0.3262]], "relaxed_in": "r²SCAN+U (U = 2.4 eV on Ni)", "starting_structure": "a calculated one from the Materials Project", "slab": {"atoms": 216, "thickness_A": 20.1, "surface_cell": {"a": 9.1, "b": 13.39, "gamma": 90.0}}}, "ground_state": {"method": "r²SCAN+U", "program": "dft", "energy_above_hull_meV_per_atom": 30, "magnetic_order": "antiferromagnetic"}, "notes_on_the_results": {"notes": ["The surface energy isn't converged with thickness, or else the two slabs' spins or orbitals are in different states: a thinner slab gives 1.04 J/m².", "Relaxed in a learned potential, the crystal itself gains a little by distorting, which may have lowered this surface energy by up to 0.08 J/m².", "The remaining notes are on the crystal's structure and ground state.", "The crystal lies 30 meV per atom above another structure of this formula, a measured one (COD 2002316) in space group Pbcn."]}, "run_times": {"this_property": ["The learned potential PET-OMat, first guess at the structure, which DFT may not use (36 atoms): 9 s on 4 vCPUs (Intel Xeon).", "The learned potential PET-OMat, screening and relaxations of candidate slabs, 4 runs: from 93 s (at most 96 atoms, 1 face) to 10 min (at most 200 atoms, 9 faces) on 16 vCPUs, summing to 17 min.", "r²SCAN+U relaxation in a fixed cell, 2 runs (spin-polarised, cell with vacuum): 7 s (72 atoms, 8 k-points, 7 steps) and 10 s (144 atoms, 4 k-points, 5 steps) on one H100 GPU.", "r²SCAN+U single point, 3 runs (spin-polarised): from 46 s (36 atoms, 48 k-points) to 3.5 min (72 atoms, 15 k-points, cell with vacuum) on 4 vCPUs, summing to 5.3 min.", "r²SCAN+U single point (144 atoms, 6 k-points, spin-polarised, cell with vacuum): 8 s on one H100 GPU.", "r²SCAN+U relaxation in a fixed cell, 4 runs (spin-polarised, cell with vacuum): from 89 s (72 atoms, 8 k-points, 5 steps) to 8.1 min (216 atoms, 4 k-points, 8 steps) on 16 vCPUs (AMD EPYC), summing to 18 min.", "r²SCAN+U single point, 8 runs (spin-polarised): from 20 s (36 atoms, 45 k-points) to 7.0 min (216 atoms, 6 k-points, cell with vacuum) on 16 vCPUs (AMD EPYC), summing to 18 min.", "r²SCAN+U single point with band energies, 4 runs (spin-polarised): from 24 s (36 atoms, 45 k-points, bands at 1 k-point) to 17 min (216 atoms, 6 k-points, bands at 12 k-points, cell with vacuum) on 16 vCPUs (AMD EPYC), summing to 30 min.", "HSE06 single point with band energies (36 atoms, 45 k-points, bands at 4 k-points, spin-polarised): 98 s on 32 vCPUs (AMD EPYC).", "HSE06 single point, 3 runs (spin-polarised, cell with vacuum): from 4.7 min (72 atoms, 6 k-points) to 8.8 min (144 atoms, 2 k-points) on 16 vCPUs (AMD EPYC), summing to 19 min.", "Together these used 28 vCPU-hours and 25 s of an H100.", "These runs were for 3 cuts of its faces together."]}}